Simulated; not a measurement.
{"formula": "C14H20N2O2", "space_group": "P2_1/c", "property": "band gap", "method": {"name": "HSE06, without phonons or spin–orbit coupling, but for the values that name the coupling", "program": "dft", "known_error": "In our tests on crystals of molecules or rare-gas atoms, HSE06's gap was 2 to 4.6 eV narrower than our G₀W₀'s and 3.8 narrower than one measured band gap, though 0.3 above one edge of absorption."}, "notes": ["Coordinates of k are in the reciprocal axes of the conventional cell."], "values": {"band_gap_eV": 4.05, "gap_type": "direct", "valence_top_at": "zone-boundary point k = (0.5, 0, 0)", "conduction_bottom_at": "zone-boundary point k = (0.5, 0, 0)", "least_direct_gap_eV": 4.05, "band_gap_with_spin_orbit_eV": 4.05}, "structure": {"cell": {"a": 6.721, "b": 8.019, "c": 11.122, "beta": 91.86}, "sites": [["C", "4e", 0.0209, -0.0038, 0.1763], ["C", "4e", 0.0766, 0.5075, 0.2035], ["C", "4e", 0.2513, 0.6139, 0.4227], ["C", "4e", 0.3334, 0.0976, 0.515], ["C", "4e", 0.361, 0.6323, 0.3067], ["C", "4e", 0.397, 0.5058, 0.1103], ["C", "4e", 0.4334, 0.1038, 0.4078], ["H", "4e", 0.0135, 0.124, 0.867], ["H", "4e", 0.028, 0.0993, 0.6498], ["H", "4e", 0.0262, 0.6215, 0.1564], ["H", "4e", 0.1821, 0.0071, 0.1891], ["H", "4e", 0.206, 0.1788, 0.5249], ["H", "4e", 0.2866, 0.4924, 0.4644], ["H", "4e", 0.2953, 0.7136, 0.4847], ["H", "4e", 0.3402, 0.7602, 0.2717], ["H", "4e", 0.3796, 0.1909, 0.3396], ["H", "4e", 0.48, 0.1166, 0.1729], ["O", "4e", 0.0421, 0.6264, 0.4025], ["N", "4e", 0.2944, 0.5079, 0.2188]], "relaxed_in": "r²SCAN+rVV10", "starting_structure": "a measured one from the Crystallography Open Database"}, "ground_state": {"method": "r²SCAN+rVV10", "program": "dft", "energy_above_hull_meV_per_atom": 185, "band_gap_eV": 3.23, "magnetic_order": "none"}, "notes_on_the_results": {"notes": ["Spin–orbit coupling doesn't change the gap in r²SCAN on this structure, and so is taken not to change HSE06's.", "The remaining notes are on the crystal's structure and ground state.", "Its volume ends 5% smaller than in the measured structure from which it began. The calculation leaves out thermal and zero-point expansion."]}, "run_times": {"this_property": ["HSE06 single point with band energies (76 atoms, 12 k-points, bands at 7 k-points): 29 s on 16 vCPUs (AMD EPYC).", "r²SCAN single point, 2 runs (76 atoms): 7 s (18 k-points) and 11 s (72 k-points) on 16 vCPUs (AMD EPYC).", "r²SCAN single point with band energies, 3 runs (76 atoms, 18 k-points): from 19 s (bands at 17 k-points) to 27 s (bands at 76 k-points) on 16 vCPUs, summing to 71 s.", "r²SCAN+SOC single point with band energies (76 atoms, 18 k-points, with a search for the band edges over many further k-points): 35 s on 16 vCPUs (Intel Xeon).", "Together these used 41 vCPU-minutes.", "Of these, the runs added for a study of the band edges with spin–orbit coupling (methods run: r²SCAN, r²SCAN+SOC) used 33 vCPU-minutes.", "A calculation may also rest on runs that weren't added for it."]}}